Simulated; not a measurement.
{"formula": "Bi2(AsO5)(OH)", "space_group": "Cm", "property": "refractive index and optical absorption", "method": {"name": "r²SCAN by independent particles, moved to HSE06's gap, without excitons, local fields, phonons or spin–orbit coupling", "program": "dft", "known_error": "In our tests on 54 crystals with direct gaps over 1.2 eV, it missed the refractive index measured below the gap by 3% on average, while Abbe numbers were about a quarter too high, and absorption near the edge was often only half the measured."}, "notes": ["If p, d or f levels of Bi form a band edge, spin–orbit coupling mixes them, which can brighten a weak or forbidden transition, though not one that parity forbids, and can shrink the spread between polarisations.", "The onsets share the error of HSE06's gap. In our tests on 56 compounds of Tl, Pb or Bi, HSE06 without spin–orbit coupling missed the measured gap by 0.5 eV on average, and was usually too wide.", "Coordinates of k are in the reciprocal axes of the conventional cell.", "The remaining notes are on the crystal's structure and ground state.", "With spin–orbit coupling a gap in r²SCAN is usually too narrow, so it needn't be nearer the real one than the gap without."], "caution": "Some of these results are doubtful; see the notes after them.", "structure": {"cell": {"a": 7.686, "b": 7.456, "c": 5.688, "beta": 128.76}, "sites": [["Bi", "4b", 0, 0.2432, 0], ["H", "2a", 0.0125, 0, 0.5973], ["As", "2a", 0.4246, 0, 0.4011], ["O", "2a", 0.0944, 0, 0.813], ["O", "2a", 0.1499, 0, 0.3137], ["O", "2a", 0.6066, 0, 0.787], ["O", "2a", 0.5994, 0, 0.2958], ["O", "4b", 0.3675, 0.2335, 0.2944]], "relaxed_in": "r²SCAN", "starting_structure": "a calculated one from the Alexandria database"}, "values": {"refractive_index_at_long_wavelengths": 2.13, "electronic_permittivity": 4.55, "refractive_index_at_589_nm": 2.19, "refractive_index_at_589_nm_by_polarisation": {"at 51° from c": 2.09, "at 13° from a": 2.22, "along b": 2.25}, "birefringence_at_long_wavelengths": 0.147, "birefringence_at_589_nm": 0.163, "abbe_number": 28, "onset_of_direct_absorption_at_1_per_μm_eV": 4.56, "onset_above_band_gap_eV": 1.13, "onset_of_direct_absorption_at_10_per_μm_eV": 4.99, "direct_absorption_at_589_nm_per_μm": 0, "efficiency_of_an_ideal_solar_cell_0.5_μm_thick_by_direct_absorption_percent": 0.0}, "ground_state": {"method": "r²SCAN", "program": "dft", "energy_above_hull_meV_per_atom": 57, "magnetic_order": "none"}, "notes_on_the_results": {"notes": ["Every transition is moved up by 0.87 eV, which makes the least direct gap 4.17 eV, as in HSE06. The band gap in HSE06 is 3.43 eV, and without phonons nothing is absorbed between the two.", "The transition across r²SCAN's least direct gap, at the zone-boundary point k = (0, 0, 0.5), is forbidden or nearly so: its Kane energy 2|p|²/m is under 0.01 eV. The first transition at that point whose mean Kane energy is 1 eV or more lies 0.37 eV higher.", "Direct absorption that is under 1 per μm, but can still matter in a thick piece, begins at the least direct gap of 4.17 eV.", "Some polarisation reaches 1 per μm at 4.51 eV, and at 4.80 eV all of them do, a spread of 0.29 eV. The first polarisation lies at 3° from c and the last along b, 90° apart.", "Up to 11 eV, the mean ε₂, smoothed by 0.1 eV, has peaks of 3.4 at 5.6 eV and 8.3 at 7.1 eV.", "Spin–orbit coupling, which is left out, narrows the least direct gap by 0.32 eV, and may move the onsets by as much. A solar cell's efficiency could be far from this one.", "The remaining notes are on the crystal's structure and ground state.", "Without spin–orbit coupling, a wide gap in r²SCAN of an oxide of Bi is typically within about 10% of the measured edge of absorption."]}, "run_times": {"this_property": ["HSE06 single point with band energies (10 atoms, 75 k-points, bands at 5 k-points): 16 s on 16 vCPUs (Intel Xeon).", "r²SCAN single point with independent-particle optics (10 atoms, 120 k-points, 60-point k-mesh for the optics, 70 bands, k·p interpolation between the k-points): 61 s on 4 vCPUs (Intel Xeon).", "r²SCAN single point with independent-particle optics (10 atoms, 120 k-points, 1 k-point for the optics, 16 empty bands): 31 s on 4 vCPUs (Intel Xeon).", "Together these used 10 vCPU-minutes."]}}